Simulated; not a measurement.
{"formula": "Sr3Zr2Nb2O12", "space_group": "R-3m", "property": "Bader charges", "method": {"name": "r²SCAN, with Bader's analysis of the density", "program": "our DFT code", "known_error": "In our tests on over 100 crystals, our DFT code's and VASP's mean charges of an element differed by 0.01 e in the median, and by about 0.3 e at most, in perchlorates, where our DFT code's match a calculation with all the electrons."}, "notes": ["Sites are numbered by element in the order of the structure's list, and are given only where an element's atoms differ by 0.05 e or more.", "A Bader charge is not an oxidation state: in a salt it's usually smaller, and in an alloy it also counts how the atoms share the space.", "Our own script averages the atoms' charges, and gives any maximum of the density on a bond between two like atoms of a non-metal or metalloid to those atoms.", "The remaining notes are on the crystal's structure and ground state.", "The gap in r²SCAN is typically 20 to 30% too narrow, by our tests."], "structure": {"cell": {"a": 5.764, "c": 27.771}, "sites": [["Sr", "3a", 0, 0, 0], ["Sr", "6c", 0, 0, 0.2494], ["Zr", "6c", 0, 0, 0.3779], ["Nb", "6c", 0, 0, 0.1269], ["O", "9d", 0.5, 0, 0.5], ["O", "9e", 0.5, 0, 0], ["O", "18h", 0.1554, 0.8446, 0.0829]], "relaxed_in": "r²SCAN", "starting_structure": "a calculated one from the Materials Project"}, "values": {"mean_charges_e": {"Sr": 1.65, "Zr": 2.66, "Nb": 2.91, "O": -1.34}, "charges_of_unlike_sites_e": {"O1": -1.27, "O2": -1.42, "O3": -1.34}, "mean_basin_volumes_Å3": {"Sr": 16.7, "Zr": 9.7, "Nb": 8.8, "O": 14.6}}, "ground_state": {"method": "r²SCAN", "program": "our DFT code", "energy_above_hull_meV_per_atom": 65, "magnetic_order": "none"}, "run_times": {"this_property": ["Our DFT code, r²SCAN single point with Bader charges (19 atoms, 196 k-points): 24 s on 4 vCPUs (AMD EPYC)."]}}